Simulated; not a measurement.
{"material": "amorphous Ge₄₈Se₅₂", "nominal_atomic_percent": {"Ge": 48.0, "Se": 52.0}, "how_its_cells_were_made": "A learned potential (a NEP) cooled 6 melts of about 100 atoms (starting temperature 1200 K) at 0.7 K/ps, under 0.3 GPa, and another, PET-MAD, annealed them. VASP, in r²SCAN+rVV10 without spin, then relaxed each glass's atoms and volume at 0 K. The melts were cooled under a load, which was chosen to bring six trial glasses near their measured densities. So fast a quench leaves more disorder than a real glass has, and the composition may really crystallise or unmix.", "cell": "Number 6 of 6. One cell's values scatter about the glass's.", "atoms_in_the_cell": {"Ge": 48, "Se": 52}, "structure": {"method": "A learned potential's quench, last relaxed in r²SCAN+rVV10 by our DFT code.", "cubic_cell_side_angstrom": 13.965, "positions_angstrom": {"Ge": [[3.64, 5.24, 5.64], [3.91, 10.01, 6.54], [1.4, 3.1, 11.4], [10.18, 13.21, 3.47], [6.41, 6.37, 3.68], [7.36, 10.54, 5.5], [4.84, 13.26, 5.46], [1.39, 2.42, 1.12], [13.13, 6.05, 9.48], [4.67, 2.15, 12.27], [4.93, 4.64, 9.78], [7.49, 13.29, 13.71], [12.43, 10.47, 8.95], [2.87, 6.07, 9.54], [12.15, 4.07, 0.04], [9.87, 7.9, 10.0], [3.06, 8.6, 1.14], [13.36, 5.9, 6.85], [6.09, 4.51, 5.93], [10.94, 5.53, 12.04], [2.65, 0.43, 2.56], [9.63, 11.02, 12.53], [11.88, 7.03, 2.18], [12.23, 3.25, 2.43], [3.84, 8.89, 11.75], [1.87, 11.97, 2.53], [9.2, 9.7, 2.96], [9.11, 0.96, 0.66], [13.74, 13.3, 7.39], [1.89, 7.4, 2.99], [0.23, 8.89, 4.1], [10.17, 2.75, 3.69], [12.61, 10.2, 2.65], [1.25, 5.06, 2.06], [5.22, 7.41, 0.82], [0.68, 2.87, 4.92], [1.11, 12.39, 10.75], [7.15, 0.43, 5.04], [6.31, 11.54, 8.58], [1.89, 5.36, 7.35], [8.93, 5.11, 8.64], [5.22, 0.2, 13.8], [9.84, 0.84, 10.91], [11.91, 13.53, 10.25], [8.87, 6.0, 3.5], [4.0, 2.63, 8.77], [3.67, 12.31, 13.3], [6.99, 0.6, 8.78]], "Se": [[11.09, 13.81, 1.34], [4.15, 12.46, 7.66], [8.25, 2.51, 2.25], [3.66, 7.47, 4.6], [3.18, 8.43, 9.51], [3.78, 0.91, 10.4], [7.87, 12.8, 3.23], [5.09, 10.98, 4.5], [9.15, 1.85, 8.89], [0.03, 0.6, 9.8], [2.69, 0.23, 5.0], [9.98, 5.69, 1.39], [2.84, 3.73, 3.92], [13.69, 2.27, 13.16], [5.04, 0.54, 2.17], [9.85, 7.92, 4.51], [13.9, 11.53, 1.19], [5.45, 5.23, 1.68], [8.58, 6.12, 10.98], [11.27, 12.67, 8.11], [13.38, 4.91, 3.83], [1.89, 8.65, 13.06], [12.1, 7.74, 11.02], [12.66, 11.59, 11.4], [6.3, 9.31, 7.41], [4.5, 11.16, 11.39], [10.56, 0.89, 5.14], [3.94, 10.88, 1.36], [11.76, 4.17, 10.09], [1.44, 10.93, 4.67], [6.39, 3.58, 11.39], [9.67, 4.43, 5.23], [11.26, 11.29, 4.37], [9.65, 2.36, 12.73], [5.67, 7.55, 12.44], [7.6, 10.99, 0.12], [13.74, 1.43, 2.94], [8.27, 13.02, 11.4], [7.89, 12.84, 6.92], [1.65, 13.47, 13.11], [1.07, 5.74, 11.13], [11.06, 9.26, 1.08], [13.54, 8.33, 6.32], [8.87, 9.97, 10.35], [5.65, 2.06, 7.13], [3.16, 3.78, 13.09], [6.7, 8.51, 2.36], [1.85, 2.95, 7.83], [6.29, 5.79, 8.13], [9.95, 7.28, 7.78], [13.46, 6.15, 0.34], [0.68, 11.17, 8.13]]}}, "density": {"method": "The volume that VASP's r²SCAN+rVV10 gave after the learned potential's quench.", "known_error": "It was about 4% under the measured density in 32 chalcogenide glasses and films.", "g_per_cm3": 4.63}, "thermal_conductivity": {"method": "Calculated by the harmonic theory of Allen and Feldman, in r²SCAN+rVV10 without spin, by our plane-wave PAW DFT code. That relaxed the cell's atoms again at its volume, to 0.003 eV/Å, and found its force constants by perturbation theory, at 300 eV and Γ. They were interpolated to 4×4×4 wavevectors, with the long-ranged forces of the Born charges. A mode's diffusivity sums its couplings to the others by the heat flux, and we gave that sum's delta function a Gaussian's standard deviation of 0.41 meV, which is four spacings of the lower half of the modes. The modes have Bose–Einstein statistics, and the structure is frozen at every temperature. Anharmonicity, the long free paths of sound waves, any electrons' heat and a film's interfaces are left out.", "known_error": "It usually reads low, and it failed its check on changes. For about 35 chalcogenide glasses and films at room temperature, it gave a median of about 0.75 of the measured value, and 0.6 to 1.15 for eight in ten. Most bulk selenides read about 0.7, as did Ge₂Sb₂Te₅, the best-measured film, while one laboratory's films and two Te-rich glasses mostly read high. It followed the changes among bulk Ge–Ga–Se glasses, but among like tellurides it did worse than assuming none. Other temperatures are unchecked, and many such glasses soften or crystallise below 600 K.", "at_300_k_w_per_m_k": 0.182, "along_x_y_and_z_at_300_k_w_per_m_k": [0.188, 0.194, 0.165], "by_temperature_w_per_m_k": {"100 K": 0.161, "150 K": 0.173, "200 K": 0.178, "250 K": 0.181, "300 K": 0.182, "400 K": 0.184, "500 K": 0.185, "600 K": 0.185}}, "dielectric_response": {"method": "Perturbation theory in r²SCAN+rVV10 by our DFT code, on one shifted k-point, with the ions' part from the harmonic modes at Γ. One soft mode can dominate that part in a cell.", "known_error": "These weren't checked against measurements, and defect levels in a quenched cell's gap can inflate them. In 99 chalcogenide cells the electronic constant was a median 6% above that of a method in VASP, and the static one 9%. In this cell, the program warned that the k-points may be too few for this response.", "electronic_dielectric_constant": 11.0, "static_dielectric_constant": 21.1, "mean_born_charges_e": {"Ge": 2.07, "Se": -1.91}}, "run_times": ["r²SCAN+rVV10 relaxation, perturbation theory with a field and Allen–Feldman sums in our DFT code (100 atoms): 881 s on 16 vCPUs (AMD EPYC)."]}